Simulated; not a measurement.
{"formula": "BaBi4O6Br2", "space_group": "I4/mmm", "property": "optical response and colour of a metal", "method": {"name": "r²SCAN+rVV10", "program": "dft", "known_error": "In our tests on 21 metals, its reflectance near 633 nm missed the measured one by 4 percentage points in the median, but by 19 to 28 in copper, TiN and AuAl₂, and in an earlier test by 38 in VN."}, "notes": ["The spectrum is that of independent particles, without local fields or spin–orbit coupling. The free electrons' damping isn't calculated, but taken as 0.1 eV. The transitions between bands are smeared by 0.1 eV, and their lifetimes, which would smooth peaks and dips, are left out.", "A reflectance is a flat surface's at normal incidence, and the colour is that of its mirror reflection in daylight. They and ε are means over polarisations. The film is free-standing and has that mean ε, and the sunlight is AM1.5G. The sphere is far smaller than the wavelength, and a value for a range is a mean over photon energy.", "Local fields would change ε most for light polarised perpendicular to its layers."], "caution": "Some of these results are doubtful; see the notes after them.", "values": {"unscreened_plasma_energy_of_free_electrons_eV": null, "polarisation_of_plasmon_and_onset": "none, as they are those of the mean ε", "lowest_plasmon_eV": null, "interband_onset_eV": 1.76, "reflectance_percent": {"450 nm": 21, "550 nm": 21, "633 nm": 20, "650 nm": 20}, "permittivity_at_633_nm": {"ε1": 6.6, "ε2": 1.1}, "interband_ε2": {"0.5 eV": 0.13, "0.75 eV": 0.6, "1 eV": 0.8, "1.25 eV": 0.69, "1.5 eV": 0.64, "2 eV": 1.0, "3 eV": 1.4, "5 eV": 8.3}, "colour_CIELAB": {"L*": 53, "a*": -2, "b*": -1, "C*": 2}, "sunlight_absorbed_by_an_opaque_piece_percent": 80, "daylight_through_a_10_nm_film_percent": 80, "width_of_hyperbolic_range_eV": 0.06, "absorption_of_a_small_sphere_in_water_um2_per_um3": {"400 to 700 nm": 3.5, "700 to 1350 nm": 1.2}, "mean_interband_ε2_from_800_to_2500_nm": 0.6}, "structure": {"cell": {"a": 3.965, "c": 32.34}, "sites": [["Ba", "2a", 0, 0, 0], ["Bi", "4e", 0, 0, 0.2878], ["Bi", "4e", 0, 0, 0.4146], ["O", "4d", 0, 0.5, 0.25], ["O", "8g", 0, 0.5, 0.0568], ["Br", "4e", 0, 0, 0.1643]], "relaxed_in": "r²SCAN+rVV10", "starting_structure": "a calculated one from the Materials Project"}, "ground_state": {"method": "r²SCAN+rVV10", "program": "dft", "energy_above_hull_meV_per_atom": 136, "magnetic_order": "none"}, "notes_on_the_results": {"notes": ["In this method it is a semimetal, whose few free carriers depend on how the Fermi level is smeared. Their plasma energy comes out about 0.9 eV (1.2 across c and 0.1 along c), which is too rough to count as a value, and the plasmon gets none either.", "Up to 8 eV, the mean ε₂ of the transitions between bands has a local peak of 9.4 at 5.2 eV. It first reaches 1 at 1.76 eV.", "The absorption of a small sphere of it in water has no strong, clear peak between 0.5 and 5 eV, but rises to 21 μm² per μm³ by 5 eV. The sphere's plasmon needs ε₁ near −3.5 and a small ε₂.", "From 0.3 eV, the lowest energy that is looked at, to 0.36 eV the crystal is hyperbolic: ε₁ is negative for one polarisation and positive for another, and in both larger in size than ε₂. The loss matters least at 0.30 eV, where ε is −6.4 + 4.4i across c and 7.5 + 2.1i along c. Its upper end is set by the negative ε₁, and just beyond it ε is −2.2 + 2.4i across c.", "The remaining notes are on the crystal's structure and ground state.", "The ground state's bands, in r²SCAN+rVV10, touch or overlap only slightly, and that functional can close a real gap.", "Spin–orbit coupling takes the ground state's density of states at the Fermi level from 0.10 to 0.14 per eV per atom."]}, "run_times": {"this_property": ["r²SCAN+rVV10 single point with independent-particle optics (13 atoms, 256 k-points, 79 empty bands): 28 min on 4 vCPUs (AMD EPYC)."]}}